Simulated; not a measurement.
{"formula": "Cu2ZnSiTe2S2", "space_group": "C2", "property": "point defect", "of": {"defect": "Cu vacancy"}, "method": {"name": "r²SCAN supercell at one k-point, searched from several starting structures in PBEsol, corrected for its size, and set against HSE06's band edges", "program": "VASP 6.6.1, with our DFT code for the band edges and the permittivity, and pydefect 0.10.1 for the correction"}, "notes": ["Charges from +1 to −1 were calculated, in a supercell of 48 atoms whose images lie 10.5 Å apart. There, at one mean-value k-point, away from Γ, VASP relaxed six defect structures with PBEsol, and then, with r²SCAN, the best at each charge that the defect held. A relaxation stops, often at its first step in the second functional, once it is predicted to gain under 4 meV more in the first or 8 meV in the second, and that gain is counted. One that runs out of steps may have up to 50 meV left. The size correction (after Kumagai and Oba) uses a static permittivity of 10.8 to 11.4 by axis.", "The remaining notes are on the crystal's structure and ground state.", "r²SCAN puts Cu's and Ag's filled d levels too high, so such a compound's gap is typically 0.6 to 1.1 eV too narrow, and can close."], "caution": "Some of these results are doubtful; see the notes after them.", "structure": {"cell": {"a": 12.405, "b": 5.602, "c": 5.575, "beta": 115.35}, "sites": [["Cu", "4c", 0.2496, 0, 0.3062], ["Zn", "2a", 0, 0.4745, 0], ["Si", "2b", 0, 0.0402, 0.5], ["Te", "4c", 0.1335, 0.7689, 0.871], ["S", "4c", 0.1192, 0.245, 0.383]], "relaxed_in": "r²SCAN", "starting_structure": "a calculated one from the Open Quantum Materials Database"}, "values": {"host_band_gap_eV": 1.78, "stable_charges": [0, -1], "transition_levels": [{"charges": "0/-1", "above_valence_band_eV": 0.08, "below_conduction_band_eV": 1.7, "kind": "shallow acceptor"}], "formation_energy_with_fermi_level_at_valence_band_top_eV": {"0": 0.78, "-1": 0.85}, "formation_energy_with_fermi_level_in_mid_gap_eV": -0.04, "growth_for_these_energies": {"favours_the_defect": "most", "chemical_potentials_from_elements_at_0_K_eV": {"Cu": -0.06}, "in_equilibrium_with": ["the phases into which the crystal would decompose, in its place", "solid Cu₄Si from our own calculations", "solid SiS₂ from the Materials Project", "solid ZnTe from the Materials Project", "solid Cu₃SiTe₄ from Alexandria", "solid Cu₂ZnSiS₄ from the Materials Project"]}}, "ground_state": {"method": "r²SCAN", "program": "our DFT code", "energy_above_hull_meV_per_atom": 54, "magnetic_order": "none"}, "notes_on_the_results": {"notes": ["Aligned by the mean electrostatic potential, HSE06's valence-band top lies 0.55 eV below r²SCAN's, and its conduction-band bottom 0.12 eV above r²SCAN's, whose gap is 1.11 eV with the supercell's settings. These values leave out spin–orbit coupling, which narrows the ground state's gap by 0.07 eV. Unless it is said below, a deep level stays put while those edges move, so its depth changes by that edge's shift.", "The level (0/−1) is shallow: no deeper state of its hole was found by a search that began in PBEsol, and a hydrogen-like model with a calculated band mass of 0.71 free-electron masses binds it by roughly 0.079 eV.", "At a charge of −1, its 2 nearest S (at first 2.30 Å away) move by under 0.05 Å on average, and its 2 nearest Te (at first 2.57 Å away) move about 0.15 Å inwards.", "These energies put the crystal 54 meV per atom above its competing phases of other formulas, so it is taken as level with them, which narrows the chemical potentials' range or fixes them.", "With the Fermi level less than 0.93 eV below the conduction-band bottom its energy is below zero, so it would form until it had pushed the Fermi level back. No growth is in equilibrium with so unstable a crystal. Its own atoms' chemical potentials are on average 0.05 eV higher than those that are used, and one element's may be many times that, which would shift the formation energies, but not the levels."], "on_the_method": {"known_error": "This sort of defect wasn't checked systematically, but donors' levels deeper than 0.1 eV were 0.4 eV from measured ones on average, and anion vacancies' 0.6 eV; formation energies were 0.5 eV off for Schottky and Frenkel pairs, nearly all in halides, and a like calculation of neutral oxygen vacancies was 0.8 eV off."}}, "run_times": {"this_property": ["Our DFT code, r²SCAN single point (8 atoms, 48 k-points): 9 s on 4 vCPUs (Intel Xeon 6975P-C).", "Our DFT code, HSE06 single point with band energies (8 atoms, 100 k-points, bands at 3 k-points): 2.0 min on 16 vCPUs (AMD EPYC).", "Our DFT code, r²SCAN single point with band energies (8 atoms, 135 k-points, bands at 4 k-points): 13 s on 4 vCPUs (AMD EPYC).", "Our DFT code, r²SCAN DFPT Γ-point phonons, permittivity and Born charges with their ground state (8 atoms, 128 k-points, further k-points of its own for the field's response): 2.9 min on 4 vCPUs (AMD EPYC 9R45).", "pydefect, finite-size charge corrections, 5 runs: 2 to 4 s each on 4 vCPUs (Intel Xeon), summing to 16 s.", "Its runs, timed or not, include those on the perfect crystal, and any on an element, but not those behind its hull of competing phases."]}}